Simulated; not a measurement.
{"kind": "the pinning of a ferroelectric domain wall by a point defect", "material": "LiNbO₃", "phase": "the lithium niobate structure (R3c, on hexagonal axes), whose non-polar parent is R-3c", "condition": "on its own relaxed lattice", "wall": "180° wall on (11-20), the Y wall", "defect": "Hf in place of Nb, with a charge of −1", "site": "at (0.5, 0.5, 0.5) of the non-polar parent's rhombohedral cell", "method": "Plane-wave PAW DFT at 0 K, with no applied field and no zero-point energy, in our DFT code, whose builds are named with the runs below. The main method is r²SCAN+rVV10, on whose forces the structures were relaxed. The periodic cell has 220 sites and two walls, and is 28 Å long. Its vectors are held at the clean cell's, midway through a step. The defect repeats every 8.9 Å along the wall, one to 82 Å², and every energy is for that area. A uniform background balances its charge, with no correction. Its images make a charged sheet, whose field can attract a wall that is more polarisable than a domain. One wall was put at 4 places, 2.6 Å apart. At each, the defect began on its own site, wherever the switching had carried that, and its diffusion wasn't searched. Deep in a domain the defect lies 9.0 Å or more from either wall. Each time DFT relaxed it, the learned potential PET-MAD then relaxed 11 shaken copies, and DFT tried the lowest other forms that it found, and those from the wall's other places, if any. A wall's stated distance leaves out any slide or lean of under a fifth of a step. At its lowest place, the host's moves and any empty site count from a clean cell whose wall lies only about there, which can shift them by 0.1 Å or more. A climbing elastic band joins each place to the next. It began on the clean wall's path, and on another too where PET-MAD found a lower one from other orders of the moving rows. The values in r²SCAN, PBEsol, LDA and HSE06 are single points on the main method's structures, stretched to each one's own lattice, which tend to agree better than separate relaxations would. A step has separate humps for Li's and Nb's crossings, and the LDA's higher one can differ from the main method's, so no barrier is given in the LDA, and its energies at the bands' tops may lie under its own tops. Our DFT code's energies are on a shifted 2×2×1 k-mesh, at a cutoff of 540 eV (510 in HSE06). Its search for lower electronic states was on for each of those points, which were closed shells, without spin.", "numerical_checks": "For 55 cases in AlN, GaN and ZnO, a cell of 1.5 or 2 times the area, with longer columns, changed 54 bindings by 0.012 eV on average (7% of their mean size, and 0.15 eV at most, though some under 0.04 eV rose by half or more), and one by 0.22 eV, or 46% (GaN's N vacancy with a charge of +3, which took another form in the wider cell). But the barrier through the defect, less the clean wall's, fell in 46 of the 47 that have one, on average by about 100% of its mean size, and in nine enough to change its sign. For three defects in PbTiO₃, at 2.25 times the area, those two changes were 27% and 87%. For six at HfO₂'s Pbca wall, at twice the area, they were 7% and 104%, and for a charged vacancy the second changed sign. At another of HfO₂'s (010) walls three bindings fell by 8 to 38%, most for a charged vacancy that had held the wall partway through a step. So barriers, and such bindings, hold only for the cell that is named. Other walls of fluorites, and the niobates, hadn't been compared so. In 16 cases VASP's bindings on the same structures differed by 4% on average. Three times as many shaken copies changed none of 15 defects in AlN, HfO₂ and PbTiO₃ by over 1 meV, but shakes can miss a lower form altogether. Only fluorites can have had such starts, and the method says if they did. ", "series": ["The 180° wall on (11-20), the Y wall, in LiNbO₃, on its own relaxed lattice, with a defect at (0.5, 0.5, 0.5) of the non-polar parent's rhombohedral cell, in a supercell of 220 sites, changing the defect"], "lab_check": "No measured barrier or binding energy was found, nor any directly measured wall energy, so those are unchecked. The main method met all three marks on walls' structure, which were set beforehand. Across LiNbO₃'s Y wall Nb's shift changes by 55.5 pm, against an imaged 55 (1% more), and goes from −90% to +90% in 4.8 Å, against 2.6 to 5.2 (arXiv:1807.06525). The Y wall is 11% lower than the X wall, and is the one that real domains favour (as quoted in arXiv:1611.02059).", "frame": "The wall lies in the xy plane, with the domain A above it and B below, and a step moves it upwards, so that B grows. From the non-polar parent, A's cations are shifted against its anions towards +x, and B's towards −x, and at a 90° wall both towards +z as well. A row is a line of atoms along x.", "meanings": "The binding energy is how far the lowest of the wall's places lies below the defect deep in the domain that it prefers. It's about zero or negative for a defect that repels the wall. The highest climb is the largest rise from any place to a later one as the wall passes, where steps beyond those calculated are taken to have the clean barrier.", "binding_energy_eV": {"r²SCAN+rVV10": 0.117, "r²SCAN": 0.121, "PBEsol": 0.099, "LDA": 0.088, "HSE06": 0.122}, "energy_deep_in_B_less_that_deep_in_A_eV": {"r²SCAN+rVV10": 0.001, "r²SCAN": 0.001, "PBEsol": 0.003, "LDA": 0.004, "HSE06": 0.002}, "clean_wall's_barrier_eV": {"r²SCAN+rVV10": 0.212, "r²SCAN": 0.214, "PBEsol": 0.172}, "barrier_of_the_step_through_the_defect_upwards_and_downwards_eV": {"r²SCAN+rVV10": [0.127, 0.126], "r²SCAN": [0.115, 0.114], "PBEsol": [0.108, 0.106], "HSE06": [0.096, 0.093]}, "highest_climb_to_pass_the_defect_upwards_and_downwards_eV": {"r²SCAN+rVV10": [0.33, 0.329], "r²SCAN": [0.335, 0.334], "PBEsol": [0.273, 0.27], "HSE06": [0.343, 0.341]}, "as_the_wall_passes": {"states": ["defect deep in A", "wall 3.9 Å below the defect", "top of band 1", "wall 1.3 Å below the defect", "top of band 2", "wall 1.3 Å above the defect", "top of band 3", "wall 3.8 Å above the defect", "defect deep in B"], "energies_eV": {"r²SCAN+rVV10": [0.0, -0.019, 0.139, -0.117, 0.01, -0.116, 0.14, -0.018, 0.001], "r²SCAN": [0.0, -0.02, 0.135, -0.121, -0.005, -0.119, 0.135, -0.019, 0.001], "PBEsol": [0.0, -0.011, 0.116, -0.099, 0.009, -0.097, 0.117, -0.007, 0.003], "LDA": [0.0, 0.001, 0.106, -0.087, 0.04, -0.088, 0.108, 0.004, 0.004], "HSE06": [0.0, -0.02, 0.137, -0.122, -0.026, -0.119, 0.138, -0.018, 0.002]}}, "in_r²SCAN+rVV10": {"clean_wall_energy_mJ_per_m2": 174, "single_domain": {"lattice_Å": {"a": 5.117, "c": 13.838}, "change_of_polarisation_as_the_wall_passes_by_Berry_phases_µC_per_cm2": 165.4}, "deep_in_A": {"Hf in place of Nb": {"distances_to_the_nearest_counter_ions_Å": [2.0, 2.0, 2.01, 2.14, 2.14, 2.14], "Bader_charge": 2.72}, "furthest_move_of_a_host_atom": "O, by 0.12 Å"}, "deep_in_B": {"Hf in place of Nb": {"distances_to_the_nearest_counter_ions_Å": [2.0, 2.0, 2.01, 2.14, 2.14, 2.14], "Bader_charge": 2.72}, "furthest_move_of_a_host_atom": "O, by 0.12 Å"}, "at_the_lowest_of_the_wall's_places": {"Hf in place of Nb": {"distances_to_the_nearest_counter_ions_Å": [2.02, 2.03, 2.04, 2.1, 2.1, 2.11], "Bader_charge": 2.73}, "furthest_move_of_a_host_atom": "O, by 0.12 Å"}}, "from_the_last_filled_level_to_the_first_empty_one_on_the_k-mesh_deep_in_A_deep_in_B_and_at_the_lowest_place_eV": {"r²SCAN+rVV10": [3.58, 3.58, 3.54], "HSE06": [4.57, 4.57, 4.52], "with_the_walls_and_no_defect": {"r²SCAN+rVV10": 3.61, "HSE06": 4.6}}, "structure_in_r²SCAN+rVV10": {"about": "The atoms within 3.9 Å of the defect at the lowest of the wall's places, in Å from it.", "atoms": ["Hf 0.000 0.000 0.000", "O 1.019 -1.398 1.035", "O 1.015 1.618 0.681", "O 1.121 -0.086 -1.702", "O -1.369 0.145 1.590", "O -1.353 -1.462 -0.681", "O -1.232 1.372 -1.019", "Li -3.004 -0.031 0.033", "Li -0.606 2.943 0.029", "Li -0.641 -1.487 2.550", "Li 0.495 1.539 -2.598", "Li 1.679 1.536 2.552", "Li 1.676 -2.984 0.020", "Li -1.804 -1.467 -2.614", "Nb 2.115 -1.448 -2.520", "O 0.974 -0.146 3.469", "O -1.139 0.196 -3.513", "Nb -2.232 1.514 2.547", "O 1.159 -2.957 -1.924", "Nb 2.318 2.912 -0.001", "Nb 2.359 -1.442 2.495", "O 1.100 3.178 -1.609", "Nb -2.277 -2.972 -0.034", "O 3.291 0.064 1.894", "O -1.328 3.013 1.892", "O -1.356 -3.154 1.648", "Nb -2.467 1.481 -2.515"]}, "run_times": ["r²SCAN+rVV10 relaxation of the unit cell in our DFT code, with starts or steps proposed by the learned potential PET-MAD, and its Berry phases (10 atoms): 77 s on 8 vCPUs (AMD EPYC).", "r²SCAN+rVV10 relaxations and elastic bands of a clean wall in our DFT code, with starts or steps proposed by the learned potential PET-MAD (110 atoms): 1,343 s on 8 vCPUs (AMD EPYC).", "r²SCAN+rVV10 single points in our DFT code, with a search for lower electronic states, 3 runs (110 to 220 atoms): 279 to 2,367 s each on 16 vCPUs (AMD EPYC, Intel Xeon).", "r²SCAN+rVV10 relaxations and elastic bands of the clean wall in the defect's cell, in our DFT code, with starts or steps proposed by the learned potential PET-MAD (220 atoms): 1,283 s on 32 vCPUs (AMD EPYC).", "r²SCAN+rVV10 relaxations of the defect with the wall at one place, in our DFT code, with starts or steps proposed by the learned potential PET-MAD, 6 runs (220 atoms): 204 to 1,040 s each on 16 vCPUs (AMD EPYC, Intel Xeon).", "r²SCAN+rVV10 relaxations in our DFT code, where the defect's forms at the wall's places differed, from each other's: 13 s on 16 vCPUs (Intel Xeon).", "r²SCAN+rVV10 elastic bands of one step of the wall, in our DFT code, with starts or steps proposed by the learned potential PET-MAD, 3 runs (220 atoms): 1,673 to 3,912 s each on 16 vCPUs (Intel Xeon).", "r²SCAN relaxation of the unit cell in our DFT code, with starts or steps proposed by the learned potential PET-MAD, and its Berry phases (10 atoms): 94 s on 8 vCPUs (AMD EPYC).", "r²SCAN single points in our DFT code, with a search for lower electronic states, 2 runs (220 atoms): 487 to 1,773 s each on 16 vCPUs (AMD EPYC).", "PBEsol relaxation of the unit cell in our DFT code, with starts or steps proposed by the learned potential PET-MAD, and its Berry phases (10 atoms): 50 s on 8 vCPUs (AMD EPYC).", "PBEsol single points in our DFT code, with a search for lower electronic states, 2 runs (220 atoms): 149 to 299 s each on 16 vCPUs (AMD EPYC, Intel Xeon).", "LDA relaxation of the unit cell in our DFT code, with starts or steps proposed by the learned potential PET-MAD, and its Berry phases (10 atoms): 43 s on 8 vCPUs (AMD EPYC).", "LDA single points in our DFT code, with a search for lower electronic states, 2 runs (220 atoms): 140 to 325 s each on 16 vCPUs (AMD EPYC).", "HSE06 relaxation of the unit cell in our DFT code, with starts or steps proposed by the learned potential PET-MAD (10 atoms): 138 s on 8 vCPUs (AMD EPYC).", "HSE06 single points in our DFT code, with a search for lower electronic states (220 atoms): 99 s on one H200.", "HSE06 single points in our DFT code, with a search for lower electronic states (220 atoms): 164 s on one H100."]}